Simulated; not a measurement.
{"formula": "K4MgBr6", "space_group": "R-3c", "property": "lattice thermal conductivity", "of": {"temperature_K": 600}, "method": {"name": "the phonons' Boltzmann equation with three-phonon, four-phonon and isotope scattering, and wave-like tunnelling between branches, on forces from r²SCAN+rVV10", "program": "The DFT code, phono3py 4.13 and FourPhonon 1.3, with our own scripts for the force constants", "known_error": "In our tests near 300 K, some in PBEsol, crystals that were too anharmonic for this method or had imaginary modes came out at 0.3 to 4 times the measured value."}, "notes": ["The crystal is taken as perfectly ordered, and any mixing of its elements on one kind of site, as in a solid solution, would usually lower the conductivity, and greatly if their masses differ widely.", "An element's sites are numbered in the order in which the structure lists them.", "Wavevectors q are in the reciprocal axes of the conventional cell.", "The remaining notes are on the crystal's structure and ground state.", "The gap of a halide in r²SCAN+rVV10 is typically 25 to 35% too narrow, by our tests."], "caution": "Some of these results are doubtful; see the notes after them.", "values": {"conductivity_W_per_m_K": null}, "structure": {"cell": {"a": 12.495, "c": 15.454}, "sites": [["K", "6a", 0, 0, 0.25], ["K", "18e", 0.3777, 0, 0.25], ["Mg", "6b", 0, 0, 0], ["Br", "36f", 0.032, 0.1904, 0.3992]], "relaxed_in": "r²SCAN+rVV10", "starting_structure": "a calculated one from the Alexandria database"}, "ground_state": {"method": "r²SCAN+rVV10", "program": "dft", "energy_above_hull_meV_per_atom": 0, "magnetic_order": "none"}, "notes_on_the_results": {"notes": ["The conductivity isn't settled, since in displacements as large as thermal motion's at 600 K the cubic forces are 38.1% of the harmonic ones, and we trust force constants of the lattice at rest only up to 30%. The fitted force constants give no imaginary phonon.", "Its phonons' widths are on average 16.4% of their frequencies, counting none as over 100%, where we trust this perturbation theory only up to 8%. Without four-phonon scattering, whose calculated rates are unsure once they are so high, the mean width would be 10.1%. The solution itself came to 0.34 W/(m K), as a mean over directions. That and the figures below may be far off, and count as no values. In our tests, crystals that were too anharmonic mostly came out at 0.4 to 0.9 times their measured conductivities, but CuI at 4 times. The force constants were fitted to the forces in 64 randomly displaced supercells, with Born charges found by perturbation theory with r²SCAN.", "By direction, the solution came to 0.30 W/(m K) in the plane of a and b, and 0.40 along c.", "The heat capacity is 1.30 MJ/(m³ K). In displacements as large as classical thermal motion's, the cubic forces are 38% of the harmonic ones. The strongest bonds set that figure, which says little of a loosely held atom. Over all the modes, most of which carry little heat, the phonons' widths are on average 16.4% of their frequencies, and would be 10.1% without four-phonon scattering. Four-phonon collisions make 20% of the scattering of those that carry the heat.", "Half of the heat is carried by phonons below 25 cm⁻¹, and nine tenths below 75, in a spectrum that reaches 251 and whose widest gap runs from 189 to 216. Half is carried by free paths of over 4.2 nm, in modes that hold 0.66% of the heat capacity. Half is carried by phonons that are faster than 1.7 km/s, and half by those that live longer than 2.1 ps. These medians follow whichever modes still carry the heat, so more scattering can raise them.", "By frequency, in steps of 20 cm⁻¹ from zero, the shares of the heat are 35, 40, 11, 6, 3 and 2%, with 4% above 120. By branch, counted from the lowest at each wavevector, the first 6 carry 20, 24, 20, 8, 6 and 1%, and the other 60 together 20%.", "These are the 8 modes with the largest shares of the heat on this mesh of 375 wavevectors, each with its number of equivalent wavevectors, its frequency, speed and lifetime, and their joint share: branch 3 at q = (1/5, 0, 0), ×6, 19 cm⁻¹, 3.0 km/s, 4.9 ps, 5.8%; branch 3 at q = (0, 0, 1/5), ×2, 15 cm⁻¹, 3.4 km/s, 14 ps, 4.6%; branch 2 at q = (1/5, 0, 0), ×6, 12 cm⁻¹, 1.9 km/s, 7.7 ps, 3.5%; branch 3 at q = (1/5, 0, 1/5), ×6, 24 cm⁻¹, 3.1 km/s, 3.5 ps, 3.4%; branch 1 at q = (1/5, 0, 0), ×6, 10 cm⁻¹, 1.7 km/s, 9.0 ps, 3.3%; branch 2 at q = (0, 1/5, 1/5), ×6, 14 cm⁻¹, 1.8 km/s, 8.7 ps, 3.0%; branch 3 at q = (0, 1/5, 1/5), ×6, 24 cm⁻¹, 3.0 km/s, 2.8 ps, 2.7%; branch 1 at q = (0, 1/5, 1/5), ×6, 13 cm⁻¹, 1.8 km/s, 7.9 ps, 2.5%. The modes nearest Γ also stand for the longer waves that the mesh misses, so their shares, and those of the lowest frequencies, depend on the mesh. The four-phonon rates are sampled at random, so the lifetime and share of a mode that is scattered mostly that way can be far off.", "It would be 12% higher without four-phonon scattering, the same with one isotope of each element, and the same by relaxation times. Tunnelling between modes gives 56% of it, or 0.19 W/(m K), which is left out of the shares of the heat above. Our own correction for the longest sound waves, which phono3py's mesh samples poorly, gives 6% of the conductivity. In grains of 100 nm, whose walls scatter every phonon, it is 0.32 W/(m K), or 94% as much. That includes 0.19 W/(m K) of tunnelling, which was calculated again with the walls' scattering added to the modes' widths. Of the heat in those grains, tunnelling aside, half is carried below 28 cm⁻¹ and nine tenths below 78, and the lowest three branches carry 62%. With tunnelling, the conductivity within such a grain is 0.29 W/(m K) along a, 0.29 along b and 0.39 along c. Tunnelling isn't calculated again for the mean values without four-phonon scattering and with one isotope of each element, but is held at 0.19 W/(m K).", "By the fitted force constants, the lowest optical mode at Γ is 29 cm⁻¹, with 66% of its kinetic energy on Br and 34% on K (22% on K1 and 12% on K2); and the lowest mode of the waves that double the cell, at q = (1/2, 0, 1/2), is 29 cm⁻¹, moving the atoms mostly perpendicular to c, with 73% of its kinetic energy on Br and 25% on K (14% on K2 and 11% on K1). Under 40 cm⁻¹ the fit can be off by tens of cm⁻¹, and can hide a weak instability. A mode can be low because its atoms are heavy, so these shares needn't show which atom is held most loosely.", "At 600 K its phonons are strongly damped. Heat then also shifts their frequencies, which is left out, and can change the value by a third or more.", "A separate calculation of its harmonic spectrum, by frozen waves, found no imaginary mode at its own wavevectors."]}, "run_times": {"this_property": ["Drawing of randomly displaced supercells: 2 s on 4 vCPUs (AMD EPYC).", "r²SCAN+rVV10 single point, 66 runs: from 5 s (66 atoms, 2 k-points) to 30 s (88 atoms, 2 k-points) on 16 vCPUs, summing to 15 min.", "r²SCAN+rVV10 single point, 2 runs (66 atoms, 1 k-point): 22 s each on 4 vCPUs (Intel Xeon).", "r²SCAN DFPT permittivity and Born charges with their ground state (22 atoms, 3×3×3 k-mesh, further k-points of its own for the field's response): 36 s on 16 vCPUs (Intel Xeon).", "phono3py and FourPhonon, phonon Boltzmann transport with three-phonon scattering and randomly sampled four-phonon processes, after a fit of force constants to given forces (22 atoms, 375 three-phonon q-points): 6.5 min on 16 vCPUs (AMD EPYC).", "Together these used 5.9 vCPU-hours."]}}